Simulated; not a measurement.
{"series": "Adsorption of the hydrides of Si, P, S and Cl on bare Cu₂O(111), beyond DFT", "what_changes": "the element", "about": "These values are gathered from the members' own records, and the series may have further members that aren't given here. A pair of members is compared in the methods that have both. The methods disagree on it if two put it in opposite orders, each by more than any stated margin, and it's otherwise too close to tell if one is within that margin. Signs are counted likewise. A percentage is null where the mean size is within the margin. Agreement between methods doesn't show that they're right.", "quantities": [{"quantity": "adsorption energy, in eV", "methods_and_checks": ["Plane-wave PAW DFT, with one adsorbate in a periodic slab's cell. A learned potential proposed the poses, r²SCAN+rVV10 relaxed the best, and the other functionals took its lowest structure, which they relaxed again on metals and left as it was elsewhere, so another form may be lower in them. Each value is for the lowest structure found in which the adsorbate stays whole, counted from the clean slab and the free adsorbate, and is negative for binding. A member that reacted in every start, or in effect in its lowest structure, is missing. Reactions weren't searched for and no barrier was calculated, so a member with no remark on a lower product may be only metastable too. Members can also differ in their cell, as each one's coverage shows, and unlike surfaces in their slab's thickness and in how fully they're ended. The methods beyond DFT are single points on r²SCAN+rVV10's structures. The RPA takes the whole slab and PBEsol's orbitals, and rSE adds renormalised single excitations. A CCSD(T)-corrected value is RPA+rSE's on the slab, or failing that r²SCAN+rVV10's, plus CCSD(T)'s difference from it on a capped cluster."], "members": [{"member": "SiH4", "note": "0.8 per nm²; H bonded to the surface's Cu at 1.54 Å; counted from a metastable form of the clean slab; in r²SCAN+rVV10 its class is unchecked against measurements; its own record has a doubt; in RPA+rSE its class is unchecked against measurements; a value beyond DFT has a doubt. ", "RPA+rSE": -0.96, "RPA": -0.52, "r²SCAN+rVV10": -0.82, "rev-vdW-DF2": -0.68, "RPBE-D3": -0.85, "HSE06-D3": -0.9, "ωB97M-V": -0.79}, {"member": "H2S", "note": "0.8 per nm²; S bonded to the surface's Cu at 2.16 Å; counted from a metastable form of the clean slab; in r²SCAN+rVV10 its class is unchecked against measurements; its own record has a doubt; in RPA+rSE its class passed our check against measurements", "RPA+rSE": -1.52, "RPA": -1.09, "r²SCAN+rVV10": -1.27, "rev-vdW-DF2": -1.2, "RPBE-D3": -1.27, "HSE06-D3": -1.35, "ωB97M-V": -1.3}], "agreement": {"margin": 0.05, "all methods": {"on_each_member's_sign": {"agree": 2, "disagree": 0}, "on_each_pair's_order": {"agree": 1, "disagree": 0}}, "RPA against RPA+rSE": {"on_each_member's_sign": {"agree": 2, "disagree": 0}, "on_each_pair's_order": {"agree": 1, "disagree": 0}, "mean_difference": 0.435, "mean_absolute_difference_as_percent_of_the_mean_size": 35.1, "mean_absolute_difference_in_changes_between_members_as_percent_of_their_mean_size": 1.8}, "r²SCAN+rVV10 against RPA+rSE": {"on_each_member's_sign": {"agree": 2, "disagree": 0}, "on_each_pair's_order": {"agree": 1, "disagree": 0}, "mean_difference": 0.195, "mean_absolute_difference_as_percent_of_the_mean_size": 15.7, "mean_absolute_difference_in_changes_between_members_as_percent_of_their_mean_size": 19.6}, "rev-vdW-DF2 against RPA+rSE": {"on_each_member's_sign": {"agree": 2, "disagree": 0}, "on_each_pair's_order": {"agree": 1, "disagree": 0}, "mean_difference": 0.3, "mean_absolute_difference_as_percent_of_the_mean_size": 24.2, "mean_absolute_difference_in_changes_between_members_as_percent_of_their_mean_size": 7.1}, "RPBE-D3 against RPA+rSE": {"on_each_member's_sign": {"agree": 2, "disagree": 0}, "on_each_pair's_order": {"agree": 1, "disagree": 0}, "mean_difference": 0.18, "mean_absolute_difference_as_percent_of_the_mean_size": 14.5, "mean_absolute_difference_in_changes_between_members_as_percent_of_their_mean_size": 25.0}, "HSE06-D3 against RPA+rSE": {"on_each_member's_sign": {"agree": 2, "disagree": 0}, "on_each_pair's_order": {"agree": 1, "disagree": 0}, "mean_difference": 0.115, "mean_absolute_difference_as_percent_of_the_mean_size": 9.3, "mean_absolute_difference_in_changes_between_members_as_percent_of_their_mean_size": 19.6}, "ωB97M-V against RPA+rSE": {"on_each_member's_sign": {"agree": 2, "disagree": 0}, "on_each_pair's_order": {"agree": 1, "disagree": 0}, "mean_difference": 0.195, "mean_absolute_difference_as_percent_of_the_mean_size": 15.7, "mean_absolute_difference_in_changes_between_members_as_percent_of_their_mean_size": 8.9}}}]}